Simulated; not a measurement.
{"formula": "MgGaO(BO3)", "space_group": "Pnma", "property": "large polarons", "method": {"name": "r²SCAN, by Fröhlich's model and Feynman's solution of it, from the band masses, the Born charges and the vibrations at Γ", "program": "dft", "known_error": "In our tests on six simple semiconductors and halides, the electrons' coupling lay within 20% of the value that follows from measurements in five (listed by Devreese, arXiv:cond-mat/0004497) and was half of it in CuCl (whose measured phonon we took from memory), and holes, edges of d or f bands and compounds of Pb, Bi or Po weren't tested."}, "notes": ["Masses are in electron masses, at the polar phonons' energy from each band edge, and α is the Fröhlich coupling. The model leaves out short-range forces, which can trap a carrier whatever its α.", "Here k is in the reciprocal vectors of the cell that is given.", "The remaining notes are on the crystal's structure and ground state.", "The gap in r²SCAN is typically 20 to 30% too narrow, by our tests."], "values": {"electron_frohlich_coupling": 1.93, "electron_polaron_binding_meV": 151, "electron_polaron_mass_m_e": 0.63, "hole_frohlich_coupling": 5.09, "hole_polaron_binding_meV": 414, "hole_polaron_mass_m_e": null, "mean_longitudinal_polar_phonon_meV": 76}, "structure": {"cell": {"a": 9.219, "b": 3.061, "c": 9.305}, "sites": [["Mg", "4c", 0.1035, 0.25, 0.1851], ["Ga", "4c", 0.1155, 0.25, 0.5677], ["B", "4c", 0.1657, 0.25, 0.8703], ["O", "4c", 0.008, 0.25, 0.3849], ["O", "4c", 0.0214, 0.25, 0.8706], ["O", "4c", 0.244, 0.25, -0.0002], ["O", "4c", 0.2419, 0.25, 0.7401]], "relaxed_in": "r²SCAN", "starting_structure": "a calculated one from the Materials Project"}, "ground_state": {"method": "r²SCAN", "program": "dft", "energy_above_hull_meV_per_atom": 0, "magnetic_order": "none"}, "notes_on_the_results": {"notes": ["ε∞ is 3.15 and ε₀ is 9.57, and 1/ε∞ − 1/ε₀, as a mean over directions, is 0.213. The longitudinal polar modes that screen most lie between 30 and 160 meV. One mean stands for them only roughly.", "Electrons, at Γ: the conductivity mass is 0.44, and α uses ⟨√m⟩² = 0.43. Summed over the polar modes, α is 1.93, and with a mean phonon of 76 meV the length √(ħ/2mω) is 10.8 Å. The polaron is bound by 151 meV, and its mass is 0.63.", "Holes, at the zone-boundary point k = (0.5, 0, 0): the conductivity mass is 2.6, and α uses ⟨√m⟩² = 3.0, over 2 bands. Summed over the polar modes, α is 5.09, and with a mean phonon of 75 meV the length √(ħ/2mω) is 4.1 Å. The polaron is bound by 414 meV, and its mass is 17. With the band's anisotropy, the coupling adds to the polaron's mass, to first order, as α = 6.87 would in a round band. The bands' mixing, which is left out, would make the polaron heavier. By direction and band, the masses run from about 0.95 to 14 or more, so one mass stands for them only roughly. The polaron's mass counts as no value, since at so strong a coupling it rises steeply with any error in α, and the carrier may trap itself. At Γ the valence bands are within 0.02 eV of this edge, which a parabola with that conductivity mass wouldn't be, so the holes' values are rough.", "Each band within 0.12 eV of an edge is calculated out to 0.4 Å⁻¹ from it, and interpolated smoothly between the calculated directions. The conductivity mass is from the carriers' mean squared speed in those bands, by Boltzmann's weights. Their kT is set to two fifths of the phonons' energy, so that a parabolic band's current would be carried at that energy.", "For the coupling and the range of masses, a band is taken as a parabola in each direction, which understates α and the polaron's mass where it flattens further out. Where it doesn't reach the phonons' energy, the parabola is fitted where it comes nearest to that, and is rough. In the coupling, a split-off band counts by its Boltzmann factor at 300 K, or is left out if it's over 0.04 eV away and flat in some direction. A polaron's mass is the conductivity mass times the factor that Feynman's whole solution gives for the ellipsoid that best fits its band."]}, "run_times": {"this_property": ["r²SCAN DFPT Γ-point phonons, permittivity and Born charges with their ground state (28 atoms, 32 k-points, further k-points of its own for the field's response): 2.4 min on 4 vCPUs (Intel Xeon 6975P-C).", "r²SCAN single point with band energies, 2 runs (28 atoms, 32 k-points, bands at 56 k-points): 5 to 13 s each on 16 vCPUs (AMD EPYC).", "Together these used 14 vCPU-minutes."]}}